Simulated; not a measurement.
{"formula": "AsO2", "space_group": "C2/c", "property": "relaxed structure and formation energy", "method": {"name": "r²SCAN", "program": "dft", "known_error": "On oxides and halides in our tests, it missed measured formation enthalpies by 0.07 eV per atom and volumes by 1% on average. Its competing phases and elements may have used any of our builds. Put on one zero, their energies agreed within 0.13 meV per atom in nine of ten, but about one magnetic run in fifty ended in another state."}, "notes": ["A learned potential took the relaxation's first steps, and DFT finished it. No distortion of lower symmetry was looked for, except any that an order of spins or orbitals brings, so the crystal may be unstable against one.", "The hull is built from a list of measured and predicted phases of these elements, in the same method. Most of those were relaxed by a learned potential and then loosely by DFT, which in a few left the potential's cell as it was.", "A label such as As1 counts that element's sites, in the structure's order.", "The gap in r²SCAN is typically 20 to 30% too narrow, by our tests."], "structure": {"cell": {"a": 11.399, "b": 4.487, "c": 5.03, "beta": 103.14}, "sites": [["As", "4c", 0.25, 0.25, 0], ["As", "4e", 0, 0.1949, 0.25], ["O", "8f", 0.0933, 0.0933, 0.9597], ["O", "8f", 0.1955, 0.4477, 0.6786]], "relaxed_in": "r²SCAN", "before_relaxation": {"source": "a calculated one from the Open Quantum Materials Database", "space_group": "C2/c", "cell": {"a": 11.368, "b": 4.508, "c": 5.073, "beta": 103.34}, "sites": [["As", "4c", 0.25, 0.25, 0], ["As", "4e", 0, 0.2043, 0.25], ["O", "8f", 0.093, 0.0931, 0.9609], ["O", "8f", 0.1913, 0.4479, 0.6773]]}}, "values": {"formation_energy_eV_per_atom": -1.142, "energy_above_hull_meV_per_atom": 96, "cohesive_energy_eV_per_atom": 3.99, "band_gap_eV": 2.61, "gap_is_direct": false, "least_direct_gap_eV": 2.69, "density_g_per_cm3": 5.67, "volume_Å3_per_atom": 10.44, "magnetic_order": "none", "dimensions_of_bonding": 3, "is_polar": false, "nearest_neighbours_Å": {"As–O": 1.81}, "neighbours": {"As1": "6 O (2 at 1.81, 2 at 1.82 and 2 at 1.89 Å) [AsO₆ octahedron, angles 85 to 95°]", "As2": "4 O (2 at 1.85 and 2 at 2.04 Å)", "O1": "3 As (1 at 1.85, 1 at 1.89 and 1 at 2.04 Å)", "O2": "2 As at 1.81 and 1.82 Å (136° apart)"}, "lowest_mixture_of_other_formulas": [{"formula": "As2O5", "space_group": "P2_12_12_1", "share_of_atoms": 0.583, "formation_energy_eV_per_atom": -1.209, "structure_is_from": "the Materials Project"}, {"formula": "As2O3", "space_group": "P2_1/c", "share_of_atoms": 0.417, "formation_energy_eV_per_atom": -1.265, "structure_is_from": "the Materials Project"}], "energy_above_that_mixture_meV_per_atom": 90}, "measured": ["Measured on As2O4 (phase not stated): formation enthalpy -176 kcal/mol (298 K).", "Measured on As2O4 (phase not stated): formation enthalpy -189.7 kcal/mol (298 K).", "Measured on As2O4 (phase not stated): formation enthalpy -734.8 kJ/mol (298 K).", "Measured on AsO2 (Pnma): volume 13.63 Å³/atom (diffraction)."], "notes_on_the_results": {"notes": ["Through its 6 O, As1 shares corners with 8 As (As–O–As 118 to 137°). Through its 4 O, As2 shares edges with 2 As, and corners with 4 As (As–O–As 118 to 137°).", "The formation energy is relative to black As (not its usual form) and O₂ molecules.", "The crystal lies 96 meV per atom above another structure of this formula, a measured one (COD 9007637) in space group Pnma, whose strongest bonds, judged by their lengths, form layers. That structure has a formation energy of −1.238 eV per atom and 14.0 Å³ per atom, and is listed with 24 atoms in its primitive cell. On its own mesh of k-points, that structure's gap is 4.5 eV in r²SCAN.", "The relaxed crystal is itself among the listed phases, one built by analogy with a form of SbO₂.", "No moments survive from a start with parallel spins.", "The band gap is indirect, from a point near k = (0, 0.15, 0) to a point near k = (0.25, 0, 0.08). At their nearest, the two edges' k-points lie 0.28 Å⁻¹ apart. The least direct gap lies at a point near k = (0.18, 0, 0.1). Here k is in the reciprocal axes of the conventional cell."]}, "run_times": {"relaxation_and_ground_state": ["The learned potential PET-MAD, first guess at the structure, which DFT may not use (12 atoms): 10 s on 4 vCPUs (AMD EPYC).", "r²SCAN single point, 2 runs (12 atoms): 16 s (360 k-points) and 19 s (75 k-points, spin-polarised) on 4 vCPUs (Intel Xeon).", "r²SCAN relaxation (12 atoms, 75 k-points, 5 steps): 9 s on 4 vCPUs (Intel Xeon).", "r²SCAN single point with band energies (12 atoms, 75 k-points, bands at 140 k-points): 4 s on 16 vCPUs (Intel Xeon).", "r²SCAN single point with band energies, 2 runs (12 atoms, 75 k-points): 6 s (bands at 26 k-points) and 10 s (bands at 22 k-points) on 4 vCPUs (Intel Xeon).", "Together these used 5.7 vCPU-minutes."]}}